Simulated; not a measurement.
{"formula": "MgZnSe2", "space_group": "Pmc2_1", "property": "lattice thermal conductivity", "of": {"temperature_K": 300}, "method": {"name": "the phonons' Boltzmann equation with three-phonon, four-phonon and isotope scattering, and wave-like tunnelling between branches, on forces from r²SCAN+rVV10", "program": "The DFT code, phono3py 4.13 and FourPhonon 1.3, with our own scripts for the force constants", "known_error": "In our test of r²SCAN near 300 K on 44 crystals that are bonded in three dimensions, it lay typically 13% above single crystals' measured values and 50% above polycrystals', and one in ten was off by a factor of 2."}, "notes": ["Mg and Zn are ordered here on sites with like surroundings, over which a real sample may mix them at random. The conductivity is the ordered model's. Scattering by disorder is left out, so the disordered alloy's may be several times lower, above all where it mixes unlike masses.", "The conductivity is a mean over directions, for the perfect lattice as it is at 0 K, whether or not that survives to this temperature.", "The force constants were fitted to the forces in 178 randomly displaced supercells, with Born charges found by perturbation theory with r²SCAN.", "The strongest bonds set the cubic forces' share, which says little of a loosely held atom.", "The carriers' medians are weighted by the heat that each mode carries, and that of the free path needn't be the product of the other two. These medians follow whichever modes still carry the heat, so more scattering can raise them.", "Branches are counted from the lowest at each wavevector.", "The phonons' mesh has 1,377 wavevectors, and a listed mode's share of the heat is that of all its equivalent wavevectors together. The modes nearest Γ also stand for the longer waves that the mesh misses, so their shares, and those of the lowest frequencies, depend on the mesh. The four-phonon rates are sampled at random, so the lifetime and share of a mode that is scattered mostly that way can be far off.", "Tunnelling between branches is in the conductivity, and is left out of the shares of the heat and of the medians.", "The grains' walls are taken to scatter every phonon. The values by axis within one grain have the bulk crystal's tunnelling.", "An element's sites are numbered in the order in which the structure lists them.", "Wavevectors q are in the reciprocal axes of the conventional cell.", "The remaining notes are on the crystal's structure and ground state.", "The gap in r²SCAN+rVV10 is typically 20 to 30% too narrow, by our tests."], "structure": {"cell": {"a": 4.081, "b": 7.11, "c": 6.685}, "sites": [["Mg", "2a", 0, 0.1706, 0], ["Zn", "2b", 0.5, 0.3363, 0.4994], ["Se", "2a", 0, 0.1738, 0.3841], ["Se", "2b", 0.5, 0.3436, 0.8662]], "relaxed_in": "r²SCAN+rVV10", "starting_structure": "a calculated one from the Alexandria database"}, "values": {"conductivity_W_per_m_K": 12, "conductivity_by_axis_W_per_m_K": {"a": 13, "b": 11, "c": 12}, "isotopically_pure_conductivity_W_per_m_K": 13, "conductivity_in_100_nm_grains_W_per_m_K": 6.0, "conductivity_by_axis_within_one_100_nm_grain_W_per_m_K": {"a": 7.2, "b": 5.2, "c": 5.6}, "frequency_below_which_heat_is_carried_in_100_nm_grains_cm-1": {"50%": 62, "90%": 120}, "percent_of_heat_by_the_lowest_three_branches_in_100_nm_grains": 51, "lattice_thermal_diffusivity_mm2_per_s": 7.5, "isochoric_heat_capacity_MJ_per_m3_K": 1.59, "heat_carriers": {"median_free_path_nm": 100, "median_speed_km_per_s": 2.0, "median_lifetime_ps": 48, "percent_of_heat_capacity_that_carries_half_the_heat": 1.7}, "frequency_below_which_heat_is_carried_cm-1": {"50%": 45, "90%": 92}, "percent_of_heat_by_frequency_cm-1": {"0 to 40": 45, "40 to 60": 24, "60 to 80": 15, "80 to 100": 8, "100 to 120": 3, "120 to 140": 2, "over 140": 3}, "percent_of_heat_by_branch": {"1": 23, "2": 25, "3": 23, "4": 7, "5": 4, "6": 4, "7 to 24": 15}, "modes_that_carry_the_most_heat": [{"branch": 3, "at": "q = (0, 1/9, 0)", "equivalent_wavevectors": 2, "frequency_cm-1": 24, "speed_km_per_s": 4.5, "lifetime_ps": 250, "percent_of_heat": 2.5}, {"branch": 3, "at": "q = (0, 1/9, 1/9)", "equivalent_wavevectors": 4, "frequency_cm-1": 34, "speed_km_per_s": 4.4, "lifetime_ps": 140, "percent_of_heat": 2.4}, {"branch": 3, "at": "q = (0, 0, 1/9)", "equivalent_wavevectors": 2, "frequency_cm-1": 27, "speed_km_per_s": 4.8, "lifetime_ps": 190, "percent_of_heat": 2.4}, {"branch": 3, "at": "q = (1/17, 1/9, 1/9)", "equivalent_wavevectors": 8, "frequency_cm-1": 39, "speed_km_per_s": 4.1, "lifetime_ps": 84, "percent_of_heat": 2.1}, {"branch": 3, "at": "q = (1/17, 0, 0)", "equivalent_wavevectors": 2, "frequency_cm-1": 22, "speed_km_per_s": 4.5, "lifetime_ps": 240, "percent_of_heat": 2.1}, {"branch": 3, "at": "q = (1/17, 0, 1/9)", "equivalent_wavevectors": 4, "frequency_cm-1": 32, "speed_km_per_s": 4.2, "lifetime_ps": 130, "percent_of_heat": 2.0}, {"branch": 3, "at": "q = (1/17, 1/9, 0)", "equivalent_wavevectors": 4, "frequency_cm-1": 31, "speed_km_per_s": 4.2, "lifetime_ps": 110, "percent_of_heat": 1.6}, {"branch": 2, "at": "q = (1/17, 1/9, 1/9)", "equivalent_wavevectors": 8, "frequency_cm-1": 22, "speed_km_per_s": 2.5, "lifetime_ps": 140, "percent_of_heat": 1.3}], "heat_capacity_weighted_anharmonic_linewidth_percent_of_frequency": 0.82, "cubic_forces_at_classical_thermal_displacements_percent_of_harmonic": 22, "four_phonon_percent_of_heat_carrying_phonons_scattering": 17, "tunnelling_percent_of_conductivity": 1}, "ground_state": {"method": "r²SCAN+rVV10", "program": "dft", "energy_above_hull_meV_per_atom": 27, "magnetic_order": "none"}, "notes_on_the_results": {"notes": ["The conductivity would be 23% higher without four-phonon scattering, and 2% lower in the relaxation-time approximation.", "Our own correction for the longest sound waves, which phono3py's mesh samples poorly, gives 10% of the conductivity.", "By the fitted force constants, the lowest optical mode at Γ is 50 cm⁻¹, moving the atoms mostly along a, with 50% of its kinetic energy on Zn and 50% on Se (49% on Se1); and the lowest mode of the waves that double the cell, at q = (0, 1/2, 0), is 35 cm⁻¹, moving the atoms mostly along a, with 57% of its kinetic energy on Se (38% on Se1 and 19% on Se2) and 38% on Zn. Under 40 cm⁻¹ the fit can be off by tens of cm⁻¹, and can hide a weak instability.", "A separate calculation of its harmonic spectrum, by frozen waves, found no imaginary mode at its own wavevectors."]}, "run_times": {"this_property": ["Drawing of randomly displaced supercells: 2 s on 4 vCPUs (AMD EPYC).", "r²SCAN+rVV10 single point, 154 runs: from 9 s (32 atoms, 2×2×2 k-mesh) to 43 s (40 atoms, 3×3×3 k-mesh) on 16 vCPUs (AMD EPYC), summing to 37 min.", "r²SCAN+rVV10 single point, 28 runs (24 atoms, 12 k-points): 23 to 34 s each on 4 vCPUs (AMD EPYC), summing to 13 min.", "r²SCAN DFPT permittivity and Born charges with their ground state (8 atoms, 90 k-points, further k-points of its own for the field's response): 32 s on 16 vCPUs (AMD EPYC).", "phono3py and FourPhonon, phonon Boltzmann transport with three-phonon scattering and randomly sampled four-phonon processes, after a fit of force constants to given forces (8 atoms, 1,377 three-phonon q-points): 5.3 min on 16 vCPUs (AMD EPYC).", "Together these used 12 vCPU-hours."]}}